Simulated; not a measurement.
{"formula": "LaSc2In2", "space_group": "P4/mbm", "property": "Bader charges", "method": {"name": "r²SCAN, with Bader's analysis of the density", "program": "our DFT code", "known_error": "In our tests on over 100 crystals, our DFT code's and VASP's mean charges of an element differed by 0.01 e in the median, and by about 0.3 e at most, in perchlorates, where our DFT code's match a calculation with all the electrons."}, "notes": ["A Bader charge is not an oxidation state: in a salt it's usually smaller, and in an alloy it also counts how the atoms share the space.", "Our own script averages the atoms' charges, and gives any maximum of the density on a bond between two like atoms of a non-metal or metalloid to those atoms.", "Electrons between the atoms, as in an electride, count as an atom's unless the density has a maximum there."], "structure": {"cell": {"a": 8.874, "c": 3.222}, "sites": [["La", "2a", 0, 0, 0], ["Sc", "4g", 0.123, 0.623, 0], ["In", "4h", 0.3267, 0.8267, 0.5]], "relaxed_in": "r²SCAN", "starting_structure": "a calculated one from the Alexandria database"}, "values": {"mean_charges_e": {"La": 0.91, "Sc": 1.26, "In": -1.72}, "mean_basin_volumes_Å3": {"La": 27.0, "Sc": 14.3, "In": 35.6}}, "ground_state": {"method": "r²SCAN", "program": "our DFT code", "energy_above_hull_meV_per_atom": 80, "magnetic_order": "none"}, "run_times": {"this_property": ["Our DFT code, r²SCAN single point with Bader charges (10 atoms, 352 k-points): 25 s on 4 vCPUs (AMD EPYC)."]}}